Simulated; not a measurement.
{"formula": "ScV3Ru4", "space_group": "P4/mmm", "property": "magnetic ground state among collinear orders", "method": {"name": "r²SCAN", "program": "dft", "known_error": "On metals of V to Ni other than oxides and halides in our tests, it told rightly whether a magnet has a net moment or is an antiferromagnet in 82 of 96, made strong magnets' net moments 14% too large on average, and gave moments to 13 of 22 that have no magnetic order. Its competing phases and elements may have used any of our builds. Put on one zero, their energies agreed within 0.13 meV per atom in nine of ten, but about one magnetic run in fifty ended in another state."}, "notes": ["The moments are spins alone, and a site's is that within a sphere whose radius is about 0.4 of its atom's shortest bond.", "A label such as V1 counts that element's sites, in the structure's order.", "The polarisation is averaged over about 0.1 eV.", "Moments that are too large can reverse the polarisation's sign, as they do in iron.", "In our tests r²SCAN made most magnetic metals' net moments too large, a few by over half. A weak moment can be several times too large, and even a large one may not be real."], "caution": "Some of these results are doubtful; see the notes after them.", "values": {"magnetic_order": "ferromagnetic", "kind_of_order_is_decided_in_this_method": true, "net_moment_μB_per_formula_unit": 1.49, "magnetisation_T": 0.15, "site_moments_μB": {"V1": 0.1, "V2": 1.01, "V3": 0.7, "Ru": -0.12}, "spin_polarisation_at_fermi_level_percent": 57, "list_of_orders": [{"order": "parallel spins", "energy_meV_per_magnetic_atom": 0}, {"order": "spins opposed in none of the V2–V3 pairs at 3.05 Å, all of the V2–V2 pairs at 4.29 Å and none at 6.07 Å", "energy_meV_per_magnetic_atom": 12.4}, {"order": "spins opposed in none of the V2–V3 pairs at 3.05 Å, half of the V2–V2 pairs at 4.29 Å and all at 6.07 Å", "energy_meV_per_magnetic_atom": 13.8}, {"order": "spins opposed in all of the V2–V3 pairs at 3.05 Å, all of the V2–V2 pairs at 4.29 Å and none at 6.07 Å (0.3 to 0.6 μB on V)", "energy_meV_per_magnetic_atom": 41}]}, "structure": {"cell": {"a": 4.289, "c": 6.105}, "sites": [["Sc", "1a", 0, 0, 0], ["V", "1b", 0, 0, 0.5], ["V", "1c", 0.5, 0.5, 0], ["V", "1d", 0.5, 0.5, 0.5], ["Ru", "4i", 0, 0.5, 0.2618]], "relaxed_in": "r²SCAN", "starting_structure": "a calculated one from the Alexandria database"}, "ground_state": {"method": "r²SCAN", "program": "dft", "energy_above_hull_meV_per_atom": 37}, "notes_on_the_results": {"notes": ["By their coarse meshes of k-points, the list's energies can be several meV off.", "This is the lowest state found from 11 collinear starts. The list's distances and energies, per magnetic atom, are from rougher runs with fewer k-points, on the structure relaxed from parallel spins. With the two compared states relaxed and with the full k-points, the best other state lies 13.0 meV per magnetic atom higher. The list leaves out further states, from +29 up. The atoms that count as magnetic here are 2/3 of the V."]}}